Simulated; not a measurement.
{"formula": "YMg2Pt9", "space_group": "P4/mmm", "property": "orbital make-up of the electronic states", "method": {"name": "r²SCAN, with Löwdin's projections of the states", "program": "our DFT code", "known_error": "In our tests on 61 crystals, our DFT code and VASP agreed within 0.05 eV on a centre and 1 point on a share nine times in ten, but another choice of orbitals often changes a share by 10 to 60% of itself, and typically moves a centre by 0.1 eV, or by 0.3 for an early metal's d and 0.7 for a metal's p."}, "notes": ["Our DFT code projects the states on free atoms' orbitals, made orthogonal by Löwdin's method, and our own script averages over energy, so counts and shares are approximate.", "A shell's centre is the mean energy of the middle 80% of its filled states, over all its element's atoms, and its marks are the means around their 10% and 90% points. Its count includes its share of the bonds, so a formally empty shell has one too.", "Energies are from the Fermi level, and states are counted down to −12 eV, or −17 for Y 4d. A shell may have gaps between its marks, so its centre is a mean and needn't be a level. Weight in a distant band can pull a mark far out, and the centre too.", "Densities of states are of both spins, and are converged to about 5%, except beside narrow peaks and in dips. Those at the Fermi level are averaged over about 0.1 eV, so beside a steep edge they take in its tail.", "The rest of the states lies in shells that aren't named, such as most elements' outer s, or in no orbital, as between the atoms. Most metals' empty p shells aren't projected on, so their neighbours' counts and shares take in part of that weight.", "The d shell of Y is wide enough to take in part of the neighbours' states, so its weight in the filled states and at the Fermi level can be too high.", "These states are calculated without spin–orbit coupling, which would split Pt 5d."], "values": {"filled_shells": {"Y 4d": {"electrons_per_atom": 2.3, "centre_eV": -3.41, "lower_mark_eV": -5.8, "upper_mark_eV": -0.6}, "Pt 5d": {"electrons_per_atom": 9.0, "centre_eV": -3.21, "lower_mark_eV": -5.4, "upper_mark_eV": -1.1}}, "states_at_the_fermi_level_per_eV_per_atom": 0.8, "mean_states_per_eV_per_atom_in_ranges_from_the_fermi_level": {"−1.5 to 0 eV": 0.86, "−0.3 to 0 eV": 0.85, "0 to 0.3 eV": 0.75, "0 to 1.5 eV": 0.28}, "shares_at_the_fermi_level_percent": {"Pt 5d": 77, "Y 4d": 4, "the rest": 20}, "states_at_the_fermi_level_per_eV_per_atom_of_its_element": {"Y 4d": 0.37, "Pt 5d": 0.82}}, "structure": {"cell": {"a": 3.994, "c": 11.923}, "sites": [["Y", "1a", 0, 0, 0], ["Mg", "2g", 0, 0, 0.3397], ["Pt", "1c", 0.5, 0.5, 0], ["Pt", "2e", 0, 0.5, 0.5], ["Pt", "2h", 0.5, 0.5, 0.3381], ["Pt", "4i", 0, 0.5, 0.1777]], "relaxed_in": "r²SCAN", "starting_structure": "a calculated one from the Alexandria database"}, "ground_state": {"method": "r²SCAN", "program": "our DFT code", "energy_above_hull_meV_per_atom": 10, "magnetic_order": "none"}, "notes_on_the_results": {"notes": ["Within 1.5 eV of the Fermi level the density of states, per eV and atom and averaged over about 0.1 eV, is highest (1.53) at the lower end of that range. Within 1.5 eV of the Fermi level it is lowest (0.063) at +1.10 eV."]}, "run_times": {"this_property": ["Our DFT code, r²SCAN single point with density of states (12 atoms, 243 k-points, 1,734-point k-mesh for the density of states): 19 s on 16 vCPUs (AMD EPYC)."]}}